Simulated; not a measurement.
{"formula": "TeO2", "space_group": "Pmc2_1", "property": "surface energy and band edges", "of": {"face": "(0 0 1)", "terminations": ["half a plane of O, with 2 O at 1.51 Å beneath it as cut", "half a plane of O, with Te at 1.01 Å beneath it as cut"]}, "method": {"name": "r²SCAN+rVV10 on a slab", "program": "dft"}, "notes": ["The cut leaves half of one plane on each side, and a face that ends in a whole plane can have very different values.", "The cut breaks 2.2 Te–O (1.86 Å) bonds per nm², for the two new faces together.", "The slab's two sides differ, so its energy and stress are their means, and any pair of numbers is in the order of the terminations.", "The slab is bare and stoichiometric. A learned potential (PET-OMat) chose its cut.", "The values leave out spin–orbit coupling.", "The remaining notes are on the crystal's structure and ground state.", "The gap in r²SCAN+rVV10 is typically 20 to 30% too narrow, by our tests."], "caution": "Some of these results are doubtful; see the notes after them.", "structure": {"cell": {"a": 5.342, "b": 4.349, "c": 7.773}, "sites": [["Te", "2a", 0, 0.1172, 0], ["Te", "2b", 0.5, 0.2818, 0.3622], ["O", "2a", 0, 0.2174, 0.2323], ["O", "2b", 0.5, 0.3068, 0.921], ["O", "4c", 0.2494, 0.2017, 0.5375]], "relaxed_in": "r²SCAN+rVV10", "starting_structure": "a calculated one from the Alexandria database", "slab": {"atoms": 72, "thickness_A": 23.3, "surface_cell": {"a": 6.89, "b": 6.89, "gamma": 78.3}}}, "values": {"mean_surface_energy_J_per_m2": null, "ionisation_energy_eV": null, "electron_affinity_eV": null}, "ground_state": {"method": "r²SCAN+rVV10", "program": "dft", "energy_above_hull_meV_per_atom": 41, "magnetic_order": "none"}, "notes_on_the_results": {"notes": ["As cut, the slab has an electric field inside, from a polar cut or from charge that passes between its sides, and it wasn't relaxed. Another termination of this face needn't have one. Such a field tilts a slab's levels, and makes its energy depend on its thickness. So its figures are unreliable, and none is given as a value.", "The remaining notes are on the crystal's structure and ground state.", "The crystal lies 41 meV per atom above another structure of this formula, a measured one (COD 1530871) in space group P4_32_12, whose strongest bonds, judged by their lengths, form a three-dimensional network."], "on_the_method": {"known_error": "None applies, since it gives no value."}}, "run_times": {"this_property": ["The learned potential PET-OMat, first guess at the structure, which DFT may not use (12 atoms): 6 s on 4 vCPUs (AMD EPYC).", "The learned potential PET-OMat, screening and relaxations of candidate slabs, 5 runs (at most 128 atoms): from 90 s (1 face) to 18 min (13 faces) on 16 vCPUs, summing to 31 min.", "r²SCAN+rVV10 relaxation in a fixed cell, 2 runs (9 k-points, cell with vacuum): 44 s (48 atoms, 8 steps) and 2.1 min (72 atoms, 9 steps) on 16 vCPUs (Intel Xeon).", "r²SCAN+rVV10 single point, 15 runs: from 14 s (48 atoms, 4 k-points, cell with vacuum) to 7.4 min (96 atoms, 52 k-points, cell with vacuum) on 16 vCPUs (Intel Xeon), summing to 31 min.", "r²SCAN+rVV10 single point, 5 runs: from 17 s (12 atoms, 72 k-points) to 30 s (24 atoms, 36 k-points) on 4 vCPUs (Intel Xeon), summing to 1.9 min.", "r²SCAN+rVV10 single point with band energies (72 atoms, 9 k-points, bands at 16 k-points, cell with vacuum): 85 s on 16 vCPUs (Intel Xeon).", "r²SCAN+rVV10 single point with band energies, 2 runs (12 atoms, bands at 1 k-point): 12 s (32 k-points) and 12 s (54 k-points) on 4 vCPUs (Intel Xeon).", "HSE06 single point with band energies (12 atoms, 32 k-points, bands at 3 k-points): 20 s on 16 vCPUs (AMD EPYC).", "HSE06 single point (48 atoms, 4 k-points, cell with vacuum): 1.8 min on 16 vCPUs (Intel Xeon).", "Together these used 19 vCPU-hours.", "These runs were for 5 cuts of its faces together."]}}